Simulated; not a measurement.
{"formula": "Sc2PdIn", "space_group": "P4/mmm", "property": "Bader charges", "method": {"name": "r²SCAN, with Bader's analysis of the density", "program": "our DFT code", "known_error": "In our tests on over 100 crystals, our DFT code's and VASP's mean charges of an element differed by 0.01 e in the median, and by about 0.3 e at most, in perchlorates, where our DFT code's match a calculation with all the electrons."}, "notes": ["A Bader charge is not an oxidation state: in a salt it's usually smaller, and in an alloy it also counts how the atoms share the space.", "Our own script averages the atoms' charges, and gives any maximum of the density on a bond between two like atoms of a non-metal or metalloid to those atoms.", "Electrons between the atoms, as in an electride, count as an atom's unless the density has a maximum there."], "structure": {"cell": {"a": 3.337, "c": 7.254}, "sites": [["Sc", "2g", 0, 0, 0.2205], ["Pd", "1c", 0.5, 0.5, 0], ["In", "1d", 0.5, 0.5, 0.5]], "relaxed_in": "r²SCAN", "starting_structure": "a calculated one from the Alexandria database"}, "values": {"mean_charges_e": {"Sc": 1.5, "Pd": -1.76, "In": -1.23}, "mean_basin_volumes_Å3": {"Sc": 12.0, "Pd": 26.3, "In": 30.5}}, "ground_state": {"method": "r²SCAN", "program": "our DFT code", "energy_above_hull_meV_per_atom": 29, "magnetic_order": "none"}, "run_times": {"this_property": ["Our DFT code, r²SCAN single point with Bader charges (4 atoms, 2,700 k-points): 21 s on 4 vCPUs (AMD EPYC)."]}}